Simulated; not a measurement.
{"property": "binding energies and charge levels of a defect pair", "host": "β-Ga₂O₃", "formula": "Ga2O3", "space_group": "C2/m", "defect": "F on a site of O next to Fe on a site of Ga", "symbol": "F_O–Fe_Ga", "method": "The defects' values and the gaps are calculated by DFT, and not measured. The main ones are the hybrid HSE06's, with PBE0's and r²SCAN's beside them where those were obtained. The program is the DFT code, a plane-wave PAW code, at 420 eV, with one mean-value k-point in each supercell. In every functional the cell is held at r²SCAN's lattice, and the host's sites and the distances between them are r²SCAN's. At each charge r²SCAN relaxed many starts in the small cell (sites, bonds made or broken, spins and random moves), and the best of those in the main cell. HSE06 then relaxed the best few at the charges that might be stable, with further starts where a carrier might settle on one atom. PBE0, whose gap is wider, relaxed HSE06's lowest states again. Charged cells have Kumagai and Oba's correction (Phys. Rev. B 89, 195205), by our own code, with the static permittivity. Band edges are the perfect crystal's in the same functional, a hybrid's from a coarse mesh plus r²SCAN's change to a fine one, and they aren't shifted to the measured gap. As a check of the size, r²SCAN's lowest structures were relaxed again in the large cell. There is no spin–orbit coupling, dispersion term or vibrational energy. Each run's spin is collinear and fixed. Open shells with no net spin were tried only on dangling bonds in a covalent crystal, or where some moments had turned over by themselves. Holes on separate anions were mostly tried only with parallel spins, so their net spin is undecided.", "known_error": "Against 60 measured levels of pairs, most of them in Si and none a deep one in an oxide, this method's HSE06 missed by 0.09 eV on average and by at most 0.42, so close levels or spins may be in the wrong order, and 14 of the 60 came out metastable or at or beyond a band's edge. Against 18 measured binding energies HSE06 missed by 0.21 eV on average and by at most 0.74, nearly always binding too strongly. Other functionals' values weren't checked against measurements. Levels in wide-gap oxides and nitrides are probably less sure, since they move with the share of exact exchange. The large cell moved about 95% of r²SCAN's levels and bindings by 0.09 eV or less, though it tends to move a layered host's further. Searching 61 defects again, with three times the random moves, found a lower state in HSE06 for 5 of them, by 0.2 to 0.5 eV, and at 7 of 183 stable charges.", "definitions": "The two parts are nearest neighbours of their kinds of site, and an interstitial lies beside its partner or on an atom beside it. A binding energy is the separate parts' energy less the pair's, so it's positive where they attract. At a fixed charge the parts share it in the cheapest way that their counted states allow, which may leave a hole (h⁺) or an electron (e⁻) to the crystal. At a given Fermi level each has its own stable charge, and electrons come and go at that level. A neutral defect is the lowest of its neutral state and its charged ones with their carriers given to the crystal, at the band's edge or self-trapped. Each charge has the lowest sites, shape and spin that were found for it, so a level may join states on unlike sites. Levels are thermodynamic. Stable charges, structures and unlabelled values are HSE06's. A level at or just beyond an edge is of a localised state, and may lie inside the real gap, above all where HSE06's is too narrow. Another functional's values are for the same charges, from its own valence band, and may lie outside its own gap. They're left out where no such state was obtained in it, or its lowest isn't counted. A state isn't counted if a carrier has over 30% of its weight spread on the far half of the atoms, so shallow, hydrogen-like levels are missing, and such a donor or acceptor shows as charged across the gap. Nor is one in which the host breaks down at an extreme charge, by joining its anions with more holes than the parts bring or by further atoms leaving their sites, though most that have a milder charge's shape do count, as do most pairs with v_O at +2. Such states weren't searched in full. A state's energy is its cell's less the perfect cell's, with its electrons exchanged at the valence band's top and no reservoir for its atoms. Its nearest atoms are in Å from its middle. An atom's moment is the spin in its share of the cell, which can be a neighbour's dangling bond's. A small v is a vacancy.", "notes_with_values_in_HSE06_unless_they_name_another_method": ["Some of these results are doubtful; see the notes after them."], "band_gap_eV": {"HSE06": 4.18, "PBE0": 4.9, "r2SCAN": 3.03}, "binding_energies": {"at_fixed_charge": [{"reaction": "F_O(+1) + Fe_Ga(+1) → F_O–Fe_Ga(+2)", "binding_eV": {"HSE06": -0.31, "PBE0": -0.31, "r2SCAN": -0.39, "r2SCAN_in_the_large_cell": -0.38}}, {"reaction": "F_O(+1) + Fe_Ga(0) → F_O–Fe_Ga(+1)", "binding_eV": {"HSE06": 0.01, "PBE0": 0.01, "r2SCAN": 0.02, "r2SCAN_in_the_large_cell": 0.02}}, {"reaction": "F_O(+1) + Fe_Ga(-1) → F_O–Fe_Ga(0)", "binding_eV": {"HSE06": 0.75, "PBE0": 0.75, "r2SCAN": 0.71, "r2SCAN_in_the_large_cell": 0.7}}], "by_fermi_level_in_HSE06": [{"fermi_level": "the host's own trapped hole's", "reaction": "F_O(+1) + Fe_Ga(+1) → F_O–Fe_Ga(+2)", "binding_eV": {"HSE06": -0.31}}, {"fermi_level": "mid-gap", "reaction": "F_O(+1) + Fe_Ga(0) → F_O–Fe_Ga(+1)", "binding_eV": {"HSE06": 0.01}}, {"fermi_level": "the conduction band's bottom", "reaction": "F_O(+1) + Fe_Ga(-1) → F_O–Fe_Ga(0)", "binding_eV": {"HSE06": 0.75}}], "between_neutral_defects_in_HSE06": {"binding_eV": {"HSE06": 1.14}, "with_their_carriers_in_the_crystal": ["F_O(+1)"]}}, "stable_charges_in_HSE06": [2, 1, 0], "charge_transition_levels": [{"transition": "(+2/+1)", "above_valence_band_eV": {"HSE06": 0.32, "PBE0": 0.7, "r2SCAN": 0.17, "r2SCAN_in_the_large_cell": 0.18}, "below_conduction_band_in_HSE06_eV": 3.86}, {"transition": "(+1/0)", "above_valence_band_eV": {"HSE06": 3.05, "PBE0": 3.43, "r2SCAN": 2.5, "r2SCAN_in_the_large_cell": 2.5}, "below_conduction_band_in_HSE06_eV": 1.13}], "parts_alone": {"F_O": {"stable_charges_in_HSE06": [1], "charge_transition_levels": []}, "Fe_Ga": {"stable_charges_in_HSE06": [1, 0, -1], "charge_transition_levels": [{"transition": "(+1/0)", "above_valence_band_eV": {"HSE06": 0.64, "PBE0": 1.02, "r2SCAN": 0.58, "r2SCAN_in_the_large_cell": 0.58}, "below_conduction_band_in_HSE06_eV": 3.54}, {"transition": "(0/-1)", "above_valence_band_eV": {"HSE06": 3.79, "PBE0": 4.17, "r2SCAN": 3.19, "r2SCAN_in_the_large_cell": 3.18}, "below_conduction_band_in_HSE06_eV": 0.39}]}}, "states": [{"method": "HSE06", "charge": 2, "stable_for_fermi_levels_eV": [0.0, 0.32], "net_spin_μB": 4, "structure": "One F lies on a 3-fold site of O, with 2 Ga at 1.92 to 2.14 Å and 1 Fe at 2.24 Å. One Fe lies on a 6-fold site of Ga, with 5 O at 1.82 to 2.00 Å and 1 F at 2.24 Å. Those two atoms are 2.24 Å apart. Its largest moments, in μB, are 3.59 on Fe and 0.17 on O.", "energy_eV": {"HSE06": -939.425}, "of_which_Kumagai_Oba_correction_eV": 0.621, "nearest_atoms": ["F 0.19 0.84 -0.72", "Fe -0.19 -0.84 0.72", "O 0.13 -2.17 -0.49", "O -1.98 -0.74 0.27", "O 1.62 -0.72 1.17", "Ga -0.34 0.80 -2.56", "O -0.36 0.68 1.90", "O -0.33 -2.30 2.07", "Ga -0.19 2.43 0.68"], "next_state_found": {"method": "HSE06", "higher_by_eV": {"HSE06": 0.2}, "net_spin_μB": 4, "structure": "One F lies on a 4-fold site of O, with 3 Ga at 1.95 to 2.29 Å and 1 Fe at 2.25 Å. One Fe lies on a 6-fold site of Ga, with 5 O at 1.83 to 1.95 Å and 1 F at 2.25 Å. Those two atoms are 2.25 Å apart. Its largest moments, in μB, are 3.61 on Fe and 0.21 on O."}}, {"method": "HSE06", "charge": 1, "stable_for_fermi_levels_eV": [0.32, 3.05], "net_spin_μB": 5, "structure": "One F lies on a 3-fold site of O, with 2 Ga at 1.92 to 2.20 Å and 1 Fe at 2.19 Å. One Fe lies on a 6-fold site of Ga, with 5 O at 1.93 to 2.10 Å and 1 F at 2.19 Å. Those two atoms are 2.19 Å apart. Its largest moments, in μB, are 4.29 on Fe, 0.15 on O, 0.13 on O, 0.13 on O and 0.10 on O.", "energy_eV": {"HSE06": -939.104}, "of_which_Kumagai_Oba_correction_eV": 0.17, "nearest_atoms": ["F 0.20 0.82 -0.69", "Fe -0.20 -0.82 0.69", "Ga -0.34 0.81 -2.54", "O -2.07 -0.70 0.24", "O 0.19 -2.25 -0.56", "O -0.32 -2.26 2.05", "O 1.73 -0.68 1.27", "O -0.33 0.85 1.96", "Ga -0.20 2.45 0.74"], "next_state_found": {"method": "HSE06", "higher_by_eV": {"HSE06": 0.15}, "net_spin_μB": 5, "structure": "One F lies on a 4-fold site of O, with 3 Ga at 1.94 to 2.34 Å and 1 Fe at 2.20 Å. One Fe lies on a 6-fold site of Ga, with 5 O at 1.89 to 2.11 Å and 1 F at 2.20 Å. Those two atoms are 2.20 Å apart. Its largest moments, in μB, are 4.28 on Fe, 0.15 on O, 0.15 on O and 0.15 on O."}}, {"method": "HSE06", "charge": 0, "stable_for_fermi_levels_eV": [3.05, 4.18], "net_spin_μB": 4, "structure": "One F lies on a 3-fold site of O, with 2 Ga at 1.89 to 2.13 Å and 1 Fe at 2.26 Å. One Fe lies on a 6-fold site of Ga, with 5 O at 1.98 to 2.19 Å and 1 F at 2.26 Å. Those two atoms are 2.26 Å apart. Its largest moments, in μB, are 3.67 on Fe.", "energy_eV": {"HSE06": -936.052}, "of_which_Kumagai_Oba_correction_eV": 0, "nearest_atoms": ["F 0.21 0.87 -0.69", "Fe -0.21 -0.87 0.69", "Ga -0.36 0.72 -2.49", "O -2.14 -0.79 0.26", "O 0.23 -2.44 -0.55", "O 1.74 -0.78 1.35", "Ga -0.23 2.35 0.77", "O -0.33 -2.46 2.10", "O -0.34 0.85 2.04"], "next_state_found": {"method": "HSE06", "higher_by_eV": {"HSE06": 0.21}, "net_spin_μB": 4, "structure": "One F lies on a 3-fold site of O, with 2 Ga at 2.05 Å, 1 Fe at 2.11 Å and 1 O at 2.55 Å. One Fe lies on a 4-fold site of Ga, with 3 O at 1.89 to 1.96 Å and 1 F at 2.11 Å. Those two atoms are 2.11 Å apart. Its largest moments, in μB, are 3.65 on Fe."}}], "search": {"charges_tried": [-1, 0, 1, 2, 3], "r2SCAN_relaxations_in_the_small_cell": 280, "r2SCAN_relaxations_in_the_main_cell": 25, "HSE06_relaxations": 13}, "host_crystal": {"lattice": "relaxed in r²SCAN", "primitive_cell_Å": ["0.0000 3.0389 0.0000", "-1.3883 0.0000 5.6397", "6.1273 -1.5195 0.0024"], "atoms_Å": ["Ga 0.7000 0.0000 1.6630", "Ga 4.0390 1.5195 3.9792", "Ga 3.9246 0.0000 1.0480", "Ga 0.8144 1.5195 4.5941", "O 1.1667 0.0000 3.4363", "O 3.5723 1.5195 2.2059", "O 2.0360 0.0000 0.3591", "O 2.7030 1.5195 5.2830", "O 5.0319 0.0000 4.2674", "O -0.2929 1.5195 1.3748"], "static_permittivity_in_r2SCAN_xx_yy_zz": [10.2, 10.4, 12.2], "supercells": {"small": {"atoms": 80, "nearest_image_Å": 9.5}, "main": {"atoms": 170, "nearest_image_Å": 12.6, "matrix": [[-2, -2, -1], [-4, 1, 0], [1, -1, -2]], "k_point": [0.23, -0.188, -0.083]}, "large": {"atoms": 340, "nearest_image_Å": 16.3}}}, "notes_on_the_results": {"notes_with_values_in_HSE06_unless_they_name_another_method": ["Fe_Ga(+1) has another spin within 0.1 eV, so its spin is undecided.", "In HSE06 the host traps a hole by itself, 0.24 eV from the band's edge, so a further one that a defect holds no more than 0.05 eV deeper isn't counted."]}, "run_times": ["search of many r²SCAN relaxations, four at a time, in the small cell, 8 runs (80 atoms): 1,062 to 2,778 s each on 16 vCPUs (AMD EPYC).", "r²SCAN relaxation, in the main cell, 30 runs: 52 to 431 s each on 8 vCPUs (AMD EPYC).", "HSE06 band edges, in the primitive cell (10 atoms): 16 s on 32 vCPUs (AMD EPYC).", "r²SCAN band edges, in the primitive cell, 2 runs (10 atoms): 4 to 44 s each on 32 vCPUs (AMD EPYC).", "HSE06 relaxation, in the main cell, 14 runs: 7 to 23 s each on one H100.", "r²SCAN relaxation, in the large cell: 58 s on 32 vCPUs (AMD EPYC).", "r²SCAN relaxation, in the large cell, 3 runs: 10 s each on one H100.", "PBE0 relaxation, in the main cell, 4 runs: 7 to 13 s each on one H100.", "PBE0 band edges, in the primitive cell (10 atoms): 13 s on 32 vCPUs (AMD EPYC)."]}